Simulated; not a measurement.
{"formula": "GaS", "space_group": "P-6m2", "property": "Seebeck coefficient against doping and temperature", "of": {"carriers": "holes"}, "method": {"name": "Boltzmann equation at a constant relaxation time, on HSE06's bands with spin–orbit coupling, as our own script fitted them to its levels and r²SCAN's", "program": "The DFT code and BoltzTraP2 26.3.1", "known_error": "In our only tests with gaps over 1 eV in r²SCAN, on three oxides and TiCoSb, whose gaps reach 2.2 eV, it fell short of all 14 measured coefficients, typically by a third. Our checks add no k-points between the lines that a note describes, so a value can occasionally be off by several times what they show, above all where many bands cross near an edge, as in a supercell."}, "notes": ["Each mass is that of one parabolic band with as many holes and the same conductivity or Seebeck coefficient.", "The values without an axis are for grains of all orientations side by side.", "While one sign of carrier conducts, the coefficient depends on how the relaxation time changes with energy, and not on its length. The second set of values has scattering in proportion to the density of states, which in doped crystals missed measurements by more, nearly always falling short, and sometimes had the wrong sign.", "The highest power factor is sought among the dopings of 10¹⁷ to 10²¹ per cm³ that give the coefficient the carriers' own sign, and leave the Fermi level within 0.5 eV of the gap.", "Doping only moves the Fermi level in the static crystal's bands, which is crude at 10²¹ per cm³. Phonon drag and polarons are left out, and whether the crystal can be so doped or so heated isn't calculated.", "The remaining notes are on the crystal's structure and ground state.", "The gap in r²SCAN+rVV10 is typically 20 to 30% too narrow, by our tests."], "structure": {"cell": {"a": 3.58, "c": 15.522}, "sites": [["Ga", "2g", 0, 0, 0.0785], ["Ga", "2h", "1/3", "2/3", 0.4215], ["S", "2g", 0, 0, 0.3525], ["S", "2i", "2/3", "1/3", 0.1475]], "relaxed_in": "r²SCAN+rVV10", "starting_structure": "a calculated one from the Alexandria database"}, "values": {"net_doping_per_cm3": [1e+18, 1e+19, 1e+20, 1e+21], "seebeck_coefficient_microvolt_per_K": {"300 K": [494, 298, 121, 29], "600 K": [579, 382, 192, 56], "900 K": [628, 431, 237, 78]}, "seebeck_coefficient_with_scattering_by_density_of_states_microvolt_per_K": {"300 K": [456, 260, 90, null], "600 K": [539, 342, 155, 32], "900 K": [587, 389, 197, 47]}, "seebeck_coefficient_by_axis_microvolt_per_K": {"a": {"300 K": [514, 317, 138, 36], "600 K": [604, 407, 215, 70], "900 K": [658, 460, 265, 101]}, "c": {"300 K": [491, 294, 117, 26], "600 K": [574, 376, 186, 50], "900 K": [621, 423, 229, 70]}}, "conductivity_over_relaxation_time_1e18_per_ohm_m_s": {"300 K": [0.053, 0.53, 5.0, 38], "600 K": [0.049, 0.49, 4.7, 38], "900 K": [0.046, 0.46, 4.5, 38]}, "conductivity_over_relaxation_time_by_axis_1e18_per_ohm_m_s": {"a": {"300 K": [0.012, 0.12, 1.3, 15], "600 K": [0.013, 0.13, 1.3, 16], "900 K": [0.014, 0.14, 1.4, 16]}, "c": {"300 K": [0.14, 1.4, 12, 82], "600 K": [0.12, 1.2, 12, 84], "900 K": [0.11, 1.1, 11, 82]}}, "fermi_level_below_the_valence_band_top_eV": {"300 K": [-0.09, -0.02, 0.06, 0.34], "600 K": [-0.23, -0.11, 0.03, 0.33], "900 K": [-0.39, -0.21, -0.01, 0.32]}, "conductivity_mass_in_electron_masses": {"300 K": [0.53, 0.53, 0.56, 0.75], "600 K": [0.57, 0.58, 0.59, 0.73], "900 K": [0.61, 0.61, 0.63, 0.75]}, "seebeck_mass_in_electron_masses": {"300 K": [1.0, 1.0, 0.98, 0.95], "600 K": [0.97, 0.97, 0.96, 0.95], "900 K": [0.95, 0.95, 0.94, 0.91]}, "highest_power_factor_over_relaxation_time_1e10_W_per_m_K2_s": {"300 K": 7.4, "600 K": 18, "900 K": 30}, "doping_at_that_power_factor_per_cm3": {"300 K": 7e+19, "600 K": 2e+20, "900 K": 3e+20}, "seebeck_coefficient_at_that_power_factor_microvolt_per_K": {"300 K": 146, "600 K": 152, "900 K": 154}, "gap_of_these_bands_eV": 2.39}, "ground_state": {"method": "r²SCAN+rVV10", "program": "dft", "energy_above_hull_meV_per_atom": 0, "magnetic_order": "none"}, "notes_on_the_results": {"notes": ["The bands are r²SCAN's, corrected by a fit to HSE06's own levels at 52 k-points. Near the edges the fit misses a point that is left out of it by about 6 meV, on average.", "The bands have a gap of 2.39 eV, against a gap of 1.95 eV in r²SCAN with spin–orbit coupling.", "The sums count the calculated bands' states within 1.2 eV of the band edges, with BoltzTraP2's limit on the Fermi function's argument (fd._FD_XMAX) set to 60. For the second set, our script finds the mean squared velocity at each energy in bins of 0.005 meV, on up to eight randomly shifted k-meshes.", "BoltzTraP2 interpolated the bands from 368 k-points that symmetry leaves distinct, and misses further points near the edges by about 1 meV. The crystal's lattice planes lie up to 15.5 Å apart, so each k-point near a band edge was put on a line of 12 across the zone, at right angles to those planes. As a check, the sums were repeated with lines of half as many, and with a Fourier series that is smoother from one line to the next, each time with other random shifts. That changes the given tables of Seebeck coefficients and conductivities by 5% or less, with a coefficient's size taken as at least 86 μV/K and at most 500. Any that it changes by over 5%, or doesn't give, is null, as is an axis's coefficient wherever its conductivity is. So is any mass or power factor that rests on one, or itself changes by over 10%, or whose best doping isn't settled."]}, "run_times": {"this_property": ["r²SCAN single point, 2 runs (8 atoms): 7 s (98 k-points) and 10 s (363 k-points) on 4 vCPUs (AMD EPYC).", "r²SCAN single point with band energies, 2 runs (8 atoms, 98 k-points): 8 s (bands at 12 k-points) and 11 s (bands at 53 k-points) on 4 vCPUs (AMD EPYC).", "r²SCAN+SOC single point with band energies, 4 runs (8 atoms, 98 k-points): from 7 s (bands at 21 k-points) to 20 s (bands at 88 k-points) on 16 vCPUs (AMD EPYC), summing to 53 s.", "r²SCAN+SOC single point with band energies, 2 runs (8 atoms, 98 k-points): 14 s (bands at 10 k-points) and 17 s (bands at 4 k-points) on 4 vCPUs (AMD EPYC).", "Gaussian-process model of a hybrid's correction to the bands, 4 runs: 1 s each on 4 vCPUs (Intel Xeon), summing to 4 s.", "HSE06+SOC single point with band energies, 3 runs (8 atoms, 50 k-points, light settings): from 2.0 min (bands at 12 k-points) to 2.7 min (bands at 18 k-points) on 16 vCPUs (AMD EPYC), summing to 6.8 min.", "r²SCAN+SOC single point with band energies, 2 runs (8 atoms, 98 k-points, bands at 102 k-points): 33 to 46 s each on 16 vCPUs (Intel Xeon).", "BoltzTraP2, band interpolation and Boltzmann transport, 3 runs (8 atoms, 12 bands): from 29 s (308 irreducible k-points) to 38 s (368 irreducible k-points) on 4 vCPUs (AMD EPYC), summing to 97 s.", "Together these used 2.6 vCPU-hours."]}}